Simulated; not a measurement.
{"formula": "Ba6IrP", "space_group": "P-31m", "property": "magnetic ground state among collinear orders", "method": {"name": "r²SCAN+rVV10", "program": "dft", "known_error": "On metals with no moment on V to Ni or in an f shell in our tests, it told rightly whether a magnet has a net moment or is an antiferromagnet in 4 of 7, gave moments to 7 of 18 that have no magnetic order, and made weak magnets' moments several times too large. Its competing phases and elements may have used any of our builds. Put on one zero, their energies agreed within 0.13 meV per atom in nine of ten, but about one magnetic run in fifty ended in another state."}, "notes": ["The moments are spins alone, and a site's is that within a sphere whose radius is about 0.4 of its atom's shortest bond.", "The values with spin–orbit coupling rest on a further run, with no atom moved and the spins started along c. All the others leave it out.", "r²SCAN+rVV10 can give a metal moments that are too large, or that the real one lacks, and can choose the wrong order."], "caution": "Some of these results are doubtful; see the notes after them.", "structure": {"cell": {"a": 7.861, "c": 7.878}, "sites": [["Ba", "6k", 0.3016, 0, 0.2402], ["Ir", "1a", 0, 0, 0], ["P", "1b", 0, 0, 0.5]], "relaxed_in": "r²SCAN+rVV10", "starting_structure": "a calculated one from the Alexandria database"}, "values": {"magnetic_order": "ferromagnetic", "kind_of_order_is_decided_in_this_method": false, "net_moment_μB_per_formula_unit": 0.75, "magnetisation_T": 0.021, "site_moments_μB": {"Ir": 0.04}, "spin_polarisation_at_fermi_level_percent": -6, "with_spin_orbit": {"net_spin_moment_μB_per_formula_unit": 0.97}, "without_it_on_the_same_k_points": {"net_spin_moment_μB_per_formula_unit": 0.96}, "list_of_orders": [{"order": "parallel spins", "energy_meV_per_magnetic_atom": 0}, {"order": "no moments", "energy_meV_per_magnetic_atom": 57}]}, "ground_state": {"method": "r²SCAN+rVV10", "program": "dft", "energy_above_hull_meV_per_atom": 107}, "notes_on_the_results": {"notes": ["By their coarse meshes of k-points, the list's energies can be several meV off.", "The polarisation is averaged over about 0.1 eV, and is negative since it favours the minority spin.", "The magnetic order is undecided, since no order with opposed spins was tried. The values are for parallel spins.", "This is the lowest state found from two collinear starts. The list's distances and energies, per Ir, are from rougher runs with fewer k-points, on the structure relaxed from parallel spins. With the two compared states relaxed and with the full k-points, the best other state lies 33 meV per Ir higher. Most of the moment lies outside the spheres of the atoms that count as magnetic, so these energies aren't couplings between those atoms' spins."]}}